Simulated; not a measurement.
{"formula": "BaZnP2O7", "space_group": "P-1", "property": "relaxed structure and ground state", "method": {"name": "PBE+D3", "program": "dft", "in_general": "The crystal is relaxed with density functional theory in a plane-wave PAW code, using PBE+D3, with spin. That is PBE, a GGA functional, with the D3(BJ) correction for dispersion forces. DFT starts from a learned potential's guess (PET-MAD or PET-OMat) where that lies near the starting structure, and from the starting structure too where the guess goes far. A few collinear magnetic orders are tried wherever a moment survives, and the relaxation keeps the starting symmetry unless such an order lowers it. All this is at 0 K, for perfectly ordered crystals, without zero-point energy, spin–orbit coupling or a Hubbard U."}, "values": {"volume_Å3_per_atom": 13.16, "density_g_per_cm3": 4.32, "formation_energy_eV_per_atom": -2.438, "band_gap_eV": 4.51, "least_direct_gap_eV": 4.51, "magnetic_order": "none"}, "structure": {"cell": {"a": 5.342, "b": 7.342, "c": 7.6, "alpha": 102.6, "beta": 92.56, "gamma": 94.04}, "sites": [["Ba", "2i", 0.2039, 0.2757, 0.4312], ["Zn", "2i", 0.2041, 0.1125, 0.8941], ["P", "2i", 0.2958, 0.7691, 0.2876], ["P", "2i", 0.2937, 0.6856, 0.8994], ["O", "2i", 0.0653, 0.8869, 0.2999], ["O", "2i", 0.1091, 0.8428, 0.9042], ["O", "2i", 0.2141, 0.5157, 0.7536], ["O", "2i", 0.2694, 0.6244, 0.0915], ["O", "2i", 0.2949, 0.6519, 0.4298], ["O", "2i", 0.4323, 0.2335, 0.105], ["O", "2i", 0.4578, 0.106, 0.7005]], "relaxed_in": "PBE+D3", "starting_structure": "a measured one from the Crystallography Open Database", "before_relaxation": {"space_group": "P-1", "cell": {"a": 5.316, "b": 7.309, "c": 7.579, "alpha": 102.68, "beta": 92.13, "gamma": 94.08}, "sites": [["Ba", "2i", 0.2067, 0.2754, 0.4304], ["Zn", "2i", 0.204, 0.1113, 0.8931], ["P", "2i", 0.2926, 0.7691, 0.2865], ["P", "2i", 0.2939, 0.6866, 0.9006], ["O", "2i", 0.0631, 0.8865, 0.2984], ["O", "2i", 0.1105, 0.8422, 0.9039], ["O", "2i", 0.219, 0.516, 0.7547], ["O", "2i", 0.2679, 0.6269, 0.0913], ["O", "2i", 0.2895, 0.652, 0.4279], ["O", "2i", 0.4336, 0.2314, 0.1021], ["O", "2i", 0.4628, 0.107, 0.7022]]}}, "measured": ["Measured at an unlisted temperature: a = 5.316 Å, b = 7.309 Å, c = 7.579 Å, α = 102.68°, β = 92.13° and γ = 94.08° (Zhurnal Neorganicheskoi Khimii 36, 847, 1991; COD 1535769). The relaxed volume is 1.2% larger. In the measured cell, the relaxed fractional coordinates put every atom within 0.04 Å of its measured place."], "notes_on_the_results": {"notes": ["Relaxed BaZnP₂O₇: space group P-1, 22 atoms in the primitive cell, 13.16 Å³ per atom, 4.32 g/cm³", "Neighbours: Ba has 10 O at 2.68 to 3.23 Å [1 more O at 3.43 Å]. Zn has 5 O (4 at 1.97 to 2.04 and 1 at 2.31 Å) [distorted ZnO₅ square pyramid]. P1 and P2 have 4 O at 1.50 to 1.63 Å. O1 has 1 P at 1.55 Å, 1 Zn at 2.02 Å (P–O–Zn 128°) and 2 Ba at 2.84 and 2.96 Å. O2 has 1 P at 1.57 Å, 2 Zn at 2.03 and 2.31 Å and 1 Ba at 2.91 Å. O3 has 1 P at 1.50 Å and 2 Ba at 2.68 and 3.23 Å. O4 has 2 P at 1.62 and 1.63 Å (125° apart). O5 has 1 P at 1.52 Å and 3 Ba (1 at 2.77, 1 at 2.80 and 1 at 2.95 Å). O6 and O7 have 1 P at 1.54 Å, 1 Zn at 1.97 to 2.04 Å (P–O–Zn 126 to 127°) and 1 Ba at 2.78 to 2.95 Å. The shortest Zn–Zn distance is 3.32 Å, Ba–P 3.43 Å and Ba–Zn 3.81 Å.", "Formation energy: −2.438 eV per atom, from bcc Ba (space group Im-3m), hcp Zn (space group P6_3/mmc), black P (space group Cmce; measured enthalpies usually start from red P or else from white P, which lies higher) and O₂ molecules.", "Magnetism: no moments survive from a start with parallel spins.", "Band gap (PBE+D3): 4.51 eV, direct, at Γ."]}, "run_times": {"this_calculation": ["The learned potential PET-MAD, first guess at the structure, which DFT may not use (22 atoms): 26 s on 4 vCPUs (Intel Xeon).", "PBE+D3 single point (22 atoms, 36 k-points, spin-polarised): 24 s on 4 vCPUs (AMD EPYC).", "PBE+D3 single point (22 atoms, 140 k-points): 13 s on 16 vCPUs (AMD EPYC).", "PBE+D3 relaxation (22 atoms, 36 k-points, 8 steps): 9 s on 16 vCPUs (Intel Xeon).", "PBE+D3 single point with band energies (22 atoms, 36 k-points, bands at 100 k-points): 31 s on 16 vCPUs (AMD EPYC).", "PBE+D3 single point with band energies (22 atoms, 36 k-points, bands at 7 k-points): 7 s on 4 vCPUs (AMD EPYC).", "s-dftd3, D3 dispersion energies at several volumes (22 atoms): 1 s on 4 vCPUs (Intel Xeon).", "Together these used 18 vCPU-minutes."]}}